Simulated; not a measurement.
{"subject": "A step of wet etching: the In–As bond of In(OH)₂(H₂O)–AsH₂, attacked in water by H₃O⁺ (hydrolysis), with 6 further water molecules", "context": "The cluster is a free molecule that stands for one site of InAs, with no lattice to hold it. A metal starts with at most four neighbours here, fewer than it has in many solids, and so may react far more easily than its film. Its levels include its uptake of water, which is taken to be fast, so they aren't like for like with a nonmetal's. It can take up only the case's own few waters, which it shares with any second metal, so it may still have too few. The etchant is met in acid baths. Clusters and etchants are crossed systematically, so this needn't be a workable etch, and one step's rate isn't a film's etch rate.", "cluster_smiles": "[OH][In:1]([OH])(<-[OH2])[AsH2:2]", "etchant_smiles": "[OH3+:3]", "numbered_atoms": "1 is the centre, 2 leaves it, and 3 or an atom like it attacks. Protons on N, O, S and halogens are free to move, so the names are of the starting forms.", "total_charge": 1, "method": {"search": "A learned potential (OrbMol-v2), with a correction for the solvent that we fitted to DFT, searched at random for the complexes, intermediates and saddles, with protons passing directly or by way of the other molecules. It kept only paths on which the named etchant breaks the named bond, though a water may bind the centre too, and which leave the cluster's other bonds whole. So an attack by another of the molecules, on another bond or on a capping group may be faster. Most of that search ran on a quicker network that we taught to copy the potential, which then refined the lowest. A second search tried more of the waters on each metal, and other ways of sharing them and their protons, at the minima and saddles of the likelier paths, and a third did so again at those that then seemed to decide the barrier. DFT converged those that seemed clearly lower, and ωB97M-V chose among them. B3LYP-D4 binds each of a metal's ligands about 10 kJ/mol more weakly than ωB97M-V. That, and its liking for H₃O⁺, were then allowed for in choosing those forms, the paths and the side wells. All structures are closed shells, so no path by way of radicals, or of the solid's own electrons and holes, was searched.", "structures_and_vibrations": "B3LYP-D4 in PySCF, in a C-PCM continuum of water with SMD's radii (but at least 2 Å for metals), then converged the lowest candidates, followed each saddle downhill to both its ends by relaxations in short steps, and gave the vibrations, by differences of its forces. Its basis is def2-SVP on H to F, and def2-TZVP on heavier atoms without the main groups' f functions, with diffuse functions on N, chalcogens and halogens. Every structure, vibration and energy here is from DFT or beyond. ", "energies": "Final energies are single points by PySCF, in the def2-TZVPD basis with density fitting, in SMD's continuum of water at 25 °C, with SMD18's radii for Br and I and at least 2 Å for each metal. Elements past Kr have def2's scalar-relativistic core potentials, and there is no other relativity, no spin–orbit coupling and no counterpoise correction. The second continuum is C-PCM, with 1.2 times the van der Waals radii (1.32 Å for H, and at least 2.4 Å for metals) and no surface tensions. The values in a vacuum are on the same structures. There most ions with two or more negative charges don't bind their last electrons, which only the basis holds in. CCSD(T) is a composite estimate of its basis limit in a vacuum, with ωB97M-V's solvation energy added: Hartree–Fock in quadruple zeta, MP2's correlation extrapolated from triple and quadruple zeta (both by PySCF), and Psi4's DLPNO-CCSD(T) less its local MP2 in triple zeta, with its normal cut-offs, but for a tight one on pairs and looser ones on triples. The bases are jun-cc-pV(n+d)Z for H, B to F and Al to Cl, cc-pwCVnZ for the d block, and aug-cc-pwCVnZ less its highest diffuse shell for the heavier p block, with core potentials from Cu on. The d block's outer cores and the heavier p block's d shells are correlated, and other cores are frozen. On 14 small reactions of ours, the local approximation was 0.014 eV (0.6% of their mean size) from canonical CCSD(T) on average, and at most 0.04 eV (3%), and bound every complex a little too weakly.", "charges_and_bond_orders": "Charges, Wiberg's bond orders (both in intrinsic atomic orbitals) and frontier levels are ωB97M-V's in SMD. Atoms are numbered by their lines in that point's own structure, and angles are in degrees.", "free_energies": "A free energy adds to each method's energy the zero-point and thermal terms of a rigid rotor and harmonic oscillator, with Grimme's free-rotor entropy for soft modes, at 1 mol/L. Each state is the lowest arrangement that was found for it, with no symmetry number or entropy of conformers, so values are for one bond. Changes of conformer and of hydrogen bonds, the moves of protons away from an intermediate's centre or within the reactants' and products' complexes, and a metal's uptake of water are all taken to be fast.", "barriers_and_rates": "The barrier is the largest rise in free energy along the path, from the separate reactants, their complex, or any intermediate that is reached before that rise's top. B3LYP-D4, with estimated thermal terms, judges which minima off the path are so reached. But where such a minimum seemed deep enough to raise the barrier, and its way in lay within about 30 kJ/mol of that top, ωB97M-V at 25 °C settles it for all methods. Every method's barrier is along the path that is lowest by ωB97M-V, which needn't be its own lowest. Rates are Eyring's, with no tunnelling or recrossing. The continuum is that of pure water at 25 °C at every temperature, which is a rough stand-in for a hot or concentrated bath, and its own entropy is counted in the energy. Bringing molecules together costs a gas's entropy here, so a barrier from the separate reactants probably grows too fast with temperature, by roughly 15 kJ/mol in 100 K, and these rates give no reliable activation energy."}, "known_errors": "These calculations missed their check against measurements, in every method. On 31 measured rates of molecules in water, ωB97M-V's barriers are 13 kJ/mol (17%) off on average, which is over a hundredfold in rate. It orders 49 of 53 clearly different pairs of molecules' rates rightly, but its differences are about as far off as the measured ones are large. Against 19 etch rates of Si, Ge and their compounds, each taken as one site's barrier, it's 27 kJ/mol (30%) off, and orders only 16 of 21 clear pairs rightly, so it doesn't predict selectivities. Its 22 activation energies are 30 kJ/mol (51%) too low on average. No molecule tested an oxidation, fluoride's attack on Si, or any bond of Si or Ge but Si–O, and nothing tested HfO₂, ZrO₂, a low-k film or any III–V compound but AlN. For metals, ωB97M-V's barriers are 15 kJ/mol (29%) too low on average for eight exchanges on dissolved Al and Ga. Against nine etch rates of metals' oxides they are 44 (54%) too low, and order only 8 of 14 clear pairs rightly. Water's own path also runs in such a bath, so a barrier above water's doesn't mean that this etchant slows the step. In our own tests, three new searches in place of the one, with an earlier and less thorough way of following them up, moved 102 barriers by 4 kJ/mol (6%) on average, 13 of them by over 10, and by at most 26. Converging and vibrating the structures again in a triple-zeta basis on every atom moved 21 smaller cases' barriers by 1.2 kJ/mol (1.4%) on average, and by at most 4. The forces leave out the grid's response. Adding it, on a finer grid, moved 34 structures' free energies by 0.3 kJ/mol on average (0.4% of a typical barrier), and by at most 3.", "separate_reactants": {"about": "The zero of every level is the cluster alone at 1 mol/L, and the etchant together with its waters at 1 mol/L, each in the continuum. Its metal has taken up no more water there, so the other levels include any that it then binds. The etchant's waters are arranged as in a further search, for forms with fewer hydrogen bonds, whose softer vibrations lower the free energy. ", "cluster": {"centre": "In2", "centre's_charge": 1.33, "centre's_neighbours": [{"atoms": "In2–As5", "group": "AsH₂, which leaves", "length_ang": 2.59, "bond_order": 0.94, "charge": -0.16}, {"atoms": "In2–O1", "group": "OH", "length_ang": 2.078, "bond_order": 0.55, "charge": -1.02, "hydrogen_bonds_accepted": 0, "angle_from_the_leaving_atom": 128}, {"atoms": "In2–O3", "group": "OH₂", "length_ang": 2.346, "bond_order": 0.23, "charge": -0.73, "hydrogen_bonds_accepted": 0, "angle_from_the_leaving_atom": 106}, {"atoms": "In2–O4", "group": "OH", "length_ang": 2.08, "bond_order": 0.55, "charge": -1.02, "hydrogen_bonds_accepted": 0, "angle_from_the_leaving_atom": 128}], "highest_filled_eV": -8.872, "lowest_empty_eV": 0.272}, "etchant_with_its_waters": {"molecules": "H₃O⁺ + 6 H₂O", "highest_filled_eV": -11.662, "imaginary_modes_counted_as_real_per_cm": ["61i", "9i"]}}, "mechanism": "hydrolysis, in which the metal's uptake of water isn't counted as a step of its own", "lowest_path_found": [{"point": "the reactants' complex", "molecules": "AsInH₉O₄⁺ + 6 H₂O", "free_energy_at_25_C_kJ_per_mol": {"ωB97M-V": -47.7, "PBE0-D3(BJ)": -47.7, "r²SCAN-D4": -53.8, "LC-ωPBE-D3(BJ)": -39.3, "ωB97M-V in C-PCM": -64.7}, "energy_without_thermal_terms_by_ωB97M-V_kJ_per_mol": -146.2, "centre": "In2", "centre's_charge": 1.3, "centre's_neighbours": [{"atoms": "In2–As5", "group": "AsH₂, which leaves", "length_ang": 2.585, "bond_order": 0.98, "charge": -0.13}, {"atoms": "In2–O1", "group": "OH₂", "length_ang": 2.236, "bond_order": 0.32, "charge": -0.75, "hydrogen_bonds_accepted": 0, "angle_from_the_leaving_atom": 122}, {"atoms": "In2–O3", "group": "OH", "length_ang": 2.099, "bond_order": 0.48, "charge": -0.88, "hydrogen_bonds_accepted": 2, "angle_from_the_leaving_atom": 138}, {"atoms": "In2–O4", "group": "OH₂", "length_ang": 2.428, "bond_order": 0.22, "charge": -0.74, "hydrogen_bonds_accepted": 0, "angle_from_the_leaving_atom": 95}, {"atoms": "In2–O9", "group": "OH₂", "length_ang": 2.317, "bond_order": 0.28, "charge": -0.76, "hydrogen_bonds_accepted": 0, "angle_from_the_leaving_atom": 98}]}, {"point": "saddle 1", "what": "Between the two ends of its descents, H15 moves from O4 to O6, H28 moves from O6 to O10 and H29 moves from O10 to As5.", "unstable_mode_per_cm": "1089i", "that_mode_mostly_changes": ["O10–H29", "As5–H29"], "free_energy_at_25_C_kJ_per_mol": {"ωB97M-V": 46.9, "PBE0-D3(BJ)": 36.2, "r²SCAN-D4": 26.6, "LC-ωPBE-D3(BJ)": 34.8, "ωB97M-V in C-PCM": 45.0}, "energy_without_thermal_terms_by_ωB97M-V_kJ_per_mol": -35.4, "centre": "In2", "centre's_charge": 1.38, "centre's_neighbours": [{"atoms": "In2–As5", "group": "AsH₃, which leaves", "length_ang": 2.591, "bond_order": 0.79, "charge": 0.08}, {"atoms": "In2–O1", "group": "OH", "length_ang": 2.081, "bond_order": 0.54, "charge": -0.93, "hydrogen_bonds_accepted": 1, "angle_from_the_leaving_atom": 132}, {"atoms": "In2–O3", "group": "OH₂", "length_ang": 2.314, "bond_order": 0.27, "charge": -0.74, "hydrogen_bonds_accepted": 0, "angle_from_the_leaving_atom": 97}, {"atoms": "In2–O4", "group": "OH", "length_ang": 2.117, "bond_order": 0.46, "charge": -0.9, "hydrogen_bonds_accepted": 2, "angle_from_the_leaving_atom": 113}, {"atoms": "In2–O7", "group": "OH₂", "length_ang": 2.352, "bond_order": 0.25, "charge": -0.76, "hydrogen_bonds_accepted": 0, "angle_from_the_leaving_atom": 90}], "other_changing_bonds": [{"atoms": "As5–H29", "length_ang": 1.713, "bond_order": 0.6}, {"atoms": "O10–H29", "length_ang": 1.319, "bond_order": 0.32}]}, {"point": "intermediate 1", "what": "an intermediate with the bond whole, and no new group other than water on the metal", "molecules": "AsInH₁₁O₅⁺ + 5 H₂O", "free_energy_at_25_C_kJ_per_mol": {"ωB97M-V": -13.1, "PBE0-D3(BJ)": -3.4, "r²SCAN-D4": -20.7, "LC-ωPBE-D3(BJ)": -19.0, "ωB97M-V in C-PCM": -17.7}, "energy_without_thermal_terms_by_ωB97M-V_kJ_per_mol": -99.4, "centre": "In2", "centre's_charge": 1.46, "centre's_neighbours": [{"atoms": "In2–As5", "group": "AsH₃, which leaves", "length_ang": 2.764, "bond_order": 0.51, "charge": 0.3}, {"atoms": "In2–O1", "group": "OH", "length_ang": 2.133, "bond_order": 0.45, "charge": -0.88, "hydrogen_bonds_accepted": 2, "angle_from_the_leaving_atom": 91}, {"atoms": "In2–O3", "group": "OH₂", "length_ang": 2.282, "bond_order": 0.29, "charge": -0.75, "hydrogen_bonds_accepted": 0, "angle_from_the_leaving_atom": 92}, {"atoms": "In2–O4", "group": "OH₂", "length_ang": 2.261, "bond_order": 0.29, "charge": -0.75, "hydrogen_bonds_accepted": 0, "angle_from_the_leaving_atom": 177}, {"atoms": "In2–O6", "group": "OH", "length_ang": 2.108, "bond_order": 0.5, "charge": -0.94, "hydrogen_bonds_accepted": 1, "angle_from_the_leaving_atom": 95}, {"atoms": "In2–O10", "group": "OH₂", "length_ang": 2.307, "bond_order": 0.27, "charge": -0.74, "hydrogen_bonds_accepted": 0, "angle_from_the_leaving_atom": 91}], "imaginary_modes_counted_as_real_per_cm": ["96i"]}, {"point": "saddle 2", "what": "Between the two ends of its descents, In2–As5 breaks.", "unstable_mode_per_cm": "27i", "that_mode_mostly_changes": ["In2–As5"], "free_energy_at_25_C_kJ_per_mol": {"ωB97M-V": 6.3, "PBE0-D3(BJ)": 28.4, "r²SCAN-D4": 4.1, "LC-ωPBE-D3(BJ)": 9.5, "ωB97M-V in C-PCM": 0.1}, "energy_without_thermal_terms_by_ωB97M-V_kJ_per_mol": -80.3, "centre": "In2", "centre's_charge": 1.51, "centre's_neighbours": [{"atoms": "In2–As5", "group": "AsH₃, which leaves", "length_ang": 3.297, "bond_order": 0.23, "charge": 0.19}, {"atoms": "In2–O1", "group": "OH", "length_ang": 2.084, "bond_order": 0.51, "charge": -0.88, "hydrogen_bonds_accepted": 2, "angle_from_the_leaving_atom": 84}, {"atoms": "In2–O4", "group": "OH", "length_ang": 2.084, "bond_order": 0.52, "charge": -0.88, "hydrogen_bonds_accepted": 2, "angle_from_the_leaving_atom": 91}, {"atoms": "In2–O7", "group": "OH₂", "length_ang": 2.345, "bond_order": 0.25, "charge": -0.74, "hydrogen_bonds_accepted": 0, "angle_from_the_leaving_atom": 141}, {"atoms": "In2–O9", "group": "OH₂", "length_ang": 2.349, "bond_order": 0.25, "charge": -0.73, "hydrogen_bonds_accepted": 0, "angle_from_the_leaving_atom": 71}, {"atoms": "In2–O10", "group": "OH₂", "length_ang": 2.336, "bond_order": 0.25, "charge": -0.74, "hydrogen_bonds_accepted": 0, "angle_from_the_leaving_atom": 68}, {"atoms": "In2–O12", "group": "OH₂", "length_ang": 2.333, "bond_order": 0.25, "charge": -0.74, "hydrogen_bonds_accepted": 0, "angle_from_the_leaving_atom": 143}], "other_imaginary_modes_counted_as_real_per_cm": ["40i"]}, {"point": "the products' complex", "molecules": "InH₁₀O₆⁺ + AsH₃ + 4 H₂O", "free_energy_at_25_C_kJ_per_mol": {"ωB97M-V": -12.5, "PBE0-D3(BJ)": 5.3, "r²SCAN-D4": -16.5, "LC-ωPBE-D3(BJ)": -12.1, "ωB97M-V in C-PCM": -14.6}, "energy_without_thermal_terms_by_ωB97M-V_kJ_per_mol": -93.0, "centre": "In2", "centre's_charge": 1.59, "centre's_neighbours": [{"atoms": "In2–As5", "group": "AsH₃, which leaves", "length_ang": 4.454, "bond_order": 0, "charge": 0.13}, {"atoms": "In2–O1", "group": "OH₂", "length_ang": 2.299, "bond_order": 0.26, "charge": -0.71, "hydrogen_bonds_accepted": 0}, {"atoms": "In2–O3", "group": "OH₂", "length_ang": 2.286, "bond_order": 0.27, "charge": -0.73, "hydrogen_bonds_accepted": 0}, {"atoms": "In2–O4", "group": "OH₂", "length_ang": 2.278, "bond_order": 0.28, "charge": -0.73, "hydrogen_bonds_accepted": 0}, {"atoms": "In2–O6", "group": "OH", "length_ang": 2.083, "bond_order": 0.53, "charge": -0.94, "hydrogen_bonds_accepted": 1}, {"atoms": "In2–O9", "group": "OH", "length_ang": 2.112, "bond_order": 0.47, "charge": -0.89, "hydrogen_bonds_accepted": 2}, {"atoms": "In2–O10", "group": "OH₂", "length_ang": 2.237, "bond_order": 0.31, "charge": -0.76, "hydrogen_bonds_accepted": 0}]}], "barrier": {"at_25_C_kJ_per_mol": {"ωB97M-V": 94.6, "PBE0-D3(BJ)": 83.9, "r²SCAN-D4": 80.4, "LC-ωPBE-D3(BJ)": 74.2, "ωB97M-V in C-PCM": 109.7}, "range_over_the_methods_kJ_per_mol": 35.5, "that_range_as_percent_of_ωB97M-V's_barrier": 38, "by_ωB97M-V_it_runs": "from the reactants' complex to saddle 1", "its_parts_by_ωB97M-V_kJ_per_mol": {"energy_in_a_vacuum": 144.6, "the_continuum": -33.8, "zero_point_energy": -18.0, "thermal_enthalpy": -1.7, "minus_T_times_entropy": 3.6}, "the_same_rise_by_the_structures'_B3LYP-D4_kJ_per_mol": 91.8}, "rates": [{"celsius": 25, "barrier_by_ωB97M-V_kJ_per_mol": 94.6, "log10_of_the_rate_per_second_with_1_mol_per_L_of_etchant": {"ωB97M-V": -3.8, "PBE0-D3(BJ)": -1.9, "r²SCAN-D4": -1.3, "LC-ωPBE-D3(BJ)": -0.2, "ωB97M-V in C-PCM": -6.4}}, {"celsius": 80, "barrier_by_ωB97M-V_kJ_per_mol": 95.2, "log10_of_the_rate_per_second_with_1_mol_per_L_of_etchant": {"ωB97M-V": -1.2, "PBE0-D3(BJ)": 0.4, "r²SCAN-D4": 0.9, "LC-ωPBE-D3(BJ)": 1.8, "ωB97M-V in C-PCM": -3.5}}, {"celsius": 160, "barrier_by_ωB97M-V_kJ_per_mol": 96.3, "log10_of_the_rate_per_second_with_1_mol_per_L_of_etchant": {"ωB97M-V": 1.3, "PBE0-D3(BJ)": 2.6, "r²SCAN-D4": 3.1, "LC-ωPBE-D3(BJ)": 3.8, "ωB97M-V in C-PCM": -0.5}}], "net_reaction": {"about": "That bond's reaction with the neutral reagent, between separate molecules in the continuum with no explicit water, each at 1 mol/L but for water, which is pure. Against eight measured equilibria, ωB97M-V's net reactions are 28 kJ/mol (109%) too favourable for the four in which HF replaces a borate's OH, and 6 (47%) off on average for the rest.", "smiles": "O + [OH][In]([OH])(<-[OH2])[AsH2] >> [AsH3] + [OH][In]([OH])([OH])<-[OH2]", "free_energy_at_25_C_kJ_per_mol": {"ωB97M-V": 39.3, "PBE0-D3(BJ)": 50.1, "r²SCAN-D4": 41.3, "LC-ωPBE-D3(BJ)": 35.0, "CCSD(T)": 39.5, "ωB97M-V in C-PCM": 41.1}, "energy_without_thermal_terms_by_ωB97M-V_kJ_per_mol": 62.0}, "other_saddles_or_held_points": {"about": "These are the structures' own B3LYP-D4 energies, with no thermal terms, above the reactants' complex. None is on the paths above.", "list": [{"between": ["the reactants' complex", "the products' complex"], "is_a_saddle": true, "energy_kJ_per_mol": 209.7, "changing_bonds_ang": ["In–As 3.06", "O–H 1.34", "As–H 1.77"]}]}, "starts_in_the_search": 10098, "doubts": ["Some of these results are doubtful; see the notes after them."], "series": ["In(OH)₂(H₂O) bound to an element of group V, in which what changes is the group that leaves", "M(OH)₂(H₂O)–AsH₂, in which what changes is the element M", "In(OH)₂(H₂O)–AsH₂ with each etchant"], "structures_ang": {"the separate cluster": ["O -0.539 2.284 -0.703", "In -0.107 0.570 0.389", "O -0.529 -0.839 -1.438", "O -1.982 0.349 1.265", "As 2.180 -0.184 1.342", "H 0.273 2.638 -1.095", "H -0.407 -1.780 -1.226", "H -1.444 -0.767 -1.762", "H -1.946 -0.334 1.951", "H 2.767 -0.292 -0.064", "H 1.734 -1.646 1.341"], "the reactants' complex": ["O 1.981 -0.431 -0.615", "In 0.582 -1.612 0.668", "O -0.675 -0.069 1.335", "O 2.103 -0.831 2.392", "As 0.960 -4.125 1.138", "O -3.221 -1.734 -1.079", "O 2.777 1.488 1.104", "O 0.240 2.383 0.936", "O -0.544 -1.806 -1.347", "O 0.369 0.457 -2.580", "O -2.845 0.732 -0.051", "O -1.054 2.459 -1.466", "H 1.507 -0.020 -1.386", "H -0.858 -0.187 2.280", "H 2.497 0.025 2.100", "H 2.851 -1.436 2.516", "H -0.520 -4.430 0.919", "H 0.771 -3.927 2.641", "H -3.681 -1.723 -1.932", "H -1.536 -1.846 -1.263", "H -3.204 -0.788 -0.772", "H 1.929 2.003 1.087", "H 3.506 2.126 1.068", "H -0.117 1.465 1.146", "H -0.112 2.967 1.625", "H -0.144 1.254 -2.287", "H -0.353 -1.031 -1.927", "H 0.627 0.608 -3.502", "H 2.391 0.313 -0.103", "H -2.079 0.421 0.503", "H -2.428 1.367 -0.668", "H -0.567 2.596 -0.613", "H -1.153 3.335 -1.867"], "saddle 1": ["O 0.503 -1.441 1.824", "In 0.978 -0.350 0.117", "O 2.021 1.229 1.448", "O -0.426 1.150 -0.393", "As 2.878 -0.605 -1.626", "O -0.710 0.469 -2.932", "O -0.414 -1.746 -1.165", "O -1.140 -0.064 3.333", "O -2.724 -2.001 0.179", "O 1.623 0.465 -4.149", "O -2.628 0.559 1.055", "O 0.416 2.145 3.357", "H 0.114 -2.292 1.569", "H 2.815 0.886 1.888", "H -0.655 0.875 -2.014", "H -0.075 2.030 -0.190", "H 4.110 0.071 -1.091", "H 3.317 -2.043 -1.623", "H -1.506 0.829 -3.351", "H 1.436 1.595 2.177", "H 1.608 -0.210 -4.850", "H -0.634 -1.211 -1.957", "H -1.287 -1.891 -0.701", "H -0.522 -0.662 2.803", "H -1.383 -0.552 4.133", "H -3.503 -2.140 -0.381", "H -2.791 -1.060 0.499", "H 0.690 0.496 -3.763", "H 2.308 -0.034 -3.138", "H -1.839 0.838 0.513", "H -2.246 0.383 1.943", "H -0.220 1.387 3.437", "H -0.114 2.895 3.047"], "intermediate 1": ["O -0.830 1.514 -1.004", "In 0.632 0.025 -0.563", "O 0.671 0.672 1.625", "O -1.081 -1.379 -0.107", "As 2.667 1.774 -1.226", "O 1.907 -1.603 -0.152", "O -0.724 -2.676 2.216", "O -1.097 1.283 -3.629", "O -1.799 0.897 2.666", "O 0.474 -0.689 -2.751", "O 1.798 -1.675 2.448", "O -2.945 0.592 0.215", "H -0.512 2.379 -0.707", "H 1.110 -0.048 2.138", "H -1.907 -0.851 0.012", "H -0.958 -1.889 0.744", "H 2.873 2.071 -2.687", "H 2.570 3.175 -0.683", "H 2.780 -1.425 -0.531", "H 4.076 1.431 -0.824", "H -2.361 0.847 1.855", "H -0.723 -3.640 2.122", "H -0.238 0.779 2.024", "H -2.013 1.056 -3.849", "H -1.097 1.489 -2.648", "H -1.980 1.769 3.048", "H 0.209 -2.433 2.431", "H 0.080 -1.574 -2.822", "H -0.139 -0.070 -3.238", "H 2.601 -1.940 2.919", "H 1.991 -1.733 1.456", "H -3.799 0.792 -0.194", "H -2.235 1.082 -0.306"], "saddle 2": ["O 0.340 -1.669 1.126", "In -0.232 0.029 0.061", "O -1.865 -2.004 2.620", "O -0.649 1.735 -1.061", "As 2.946 0.144 -0.806", "O 0.435 1.175 -3.438", "O -2.256 -0.964 -0.585", "O 2.062 -0.657 2.894", "O 0.940 1.392 1.573", "O 0.173 -1.069 -1.961", "O -3.215 1.281 -1.703", "O -1.727 0.552 1.775", "H 0.643 -2.362 0.519", "H -1.007 -2.055 2.115", "H 1.367 1.436 -3.474", "H -0.441 2.537 -0.558", "H 4.017 0.921 -0.054", "H 3.660 -1.194 -0.693", "H 0.086 1.561 -2.588", "H -1.642 -2.224 3.537", "H -0.648 -1.516 -2.224", "H -2.790 -0.243 -1.018", "H -2.782 -1.277 0.169", "H 1.507 -1.183 2.253", "H 2.981 -0.831 2.643", "H 1.593 1.937 1.105", "H 1.472 0.766 2.140", "H 0.326 -0.363 -2.648", "H 3.500 0.464 -2.186", "H -2.284 1.596 -1.536", "H -3.315 1.265 -2.667", "H -1.912 -0.303 2.250", "H -1.282 1.123 2.421"], "the products' complex": ["O 0.230 2.318 -1.305", "In 0.876 0.404 -0.208", "O -0.448 1.045 1.543", "O 2.173 -0.169 -1.990", "As -3.138 2.211 -0.883", "O 2.458 1.419 0.690", "O -0.564 -2.519 2.352", "O 0.627 -2.206 -2.748", "O -0.750 -0.624 -1.081", "O 1.408 -1.495 0.848", "O -2.290 -0.853 1.063", "O 3.637 -0.529 2.044", "H 0.517 2.339 -2.234", "H -1.267 0.484 1.521", "H 3.081 -0.412 -1.744", "H -0.753 2.380 -1.330", "H -4.235 3.166 -1.331", "H -3.940 0.957 -1.195", "H 3.004 1.854 0.018", "H -3.546 2.244 0.581", "H 2.209 -1.322 1.409", "H -0.487 -2.268 3.285", "H -1.317 -1.986 2.002", "H 1.763 -0.979 -2.408", "H 0.266 -2.185 -3.646", "H -0.028 -1.709 -2.181", "H -1.242 0.001 -1.635", "H 0.702 -1.871 1.446", "H -0.752 1.964 1.458", "H -3.242 -0.766 0.909", "H -1.840 -0.852 0.166", "H 3.587 -0.340 2.993", "H 3.301 0.298 1.588"]}, "notes_on_the_results": {"doubts": ["For saddle 2: the surface is so flat that the vibrations don't confirm it as a saddle."]}, "run_times": ["search by a learned potential (OrbMol-v2) plus a model of solvation (33 atoms): 707 s on 32 vCPUs (AMD EPYC).", "convergence of saddles, with the descents to their ends, by B3LYP-D4 in C-PCM water, in PySCF, 9 runs (33 atoms): 191 to 2,702 s each on 16 vCPUs (AMD EPYC, Intel Xeon).", "relaxation of the lowest candidates by B3LYP-D4 in C-PCM water, in PySCF, 5 runs (33 atoms): 252 to 842 s each on 16 vCPUs (AMD EPYC, Intel Xeon).", "search by a learned potential (OrbMol-v2) plus a model of solvation, 5 runs (11 to 33 atoms): 110 to 1,060 s each on 16 vCPUs (AMD EPYC).", "vibrations by B3LYP-D4 in C-PCM water, in PySCF, 5 runs (33 atoms): 1,089 to 1,412 s each on 32 vCPUs (AMD EPYC, Intel Xeon).", "def2-TZVPD single points in PySCF, in four functionals in SMD water, and in ωB97M-V also in C-PCM and a vacuum, 6 runs (33 atoms): 849 to 1,448 s each on 8 vCPUs (AMD EPYC, Intel Xeon).", "relaxation of the lowest candidates by B3LYP-D4 in C-PCM water, in PySCF, 5 runs (3 to 22 atoms): 17 to 239 s each on 4 vCPUs (AMD EPYC, Intel Xeon).", "vibrations by B3LYP-D4 in C-PCM water, in PySCF, 4 runs (3 to 11 atoms): 7 to 252 s each on 4 vCPUs (AMD EPYC).", "vibrations by B3LYP-D4 in C-PCM water, in PySCF (22 atoms): 265 s on 16 vCPUs (AMD EPYC).", "search by a learned potential (OrbMol-v2) plus a model of solvation, 3 runs (3 to 10 atoms): 10 to 211 s each on 4 vCPUs (AMD EPYC).", "def2-TZVPD single points in PySCF, in four functionals in SMD water, and in ωB97M-V also in C-PCM and a vacuum, 5 runs (3 to 22 atoms): 18 to 389 s each on 4 vCPUs (AMD EPYC, Intel Xeon)."]}